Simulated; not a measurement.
{"formula": "BaP2TeO8", "space_group": "R32", "property": "band gap", "method": {"name": "HSE06, without phonons or spin–orbit coupling, but for the values that name the coupling", "program": "dft", "known_error": "In our tests on crystals other than halides to which it gave 4 to 6 eV, HSE06 missed 14 measured band gaps by 0.4 eV on average, nearly always too narrow, and 28 edges of absorption by as much, either way."}, "notes": ["HSE06's band edges were sought on its k-mesh, at points where the ground state's bands lie at or near their edges, and where its own levels pointed to a narrower gap. So a place that symmetry doesn't fix is usually taken from those bands, and is only rough.", "The change that spin–orbit coupling makes to the gap is from HSE06 made self-consistent with it.", "Coordinates of k are in the reciprocal axes of the conventional cell."], "values": {"band_gap_eV": 4.39, "gap_type": "indirect", "valence_top_at": "zone-boundary point k = (0.5, 0, 0.5)", "conduction_bottom_at": "near k = (0, 0, 0.33)", "least_direct_gap_eV": 4.51, "least_direct_gap_at": "near k = (0, 0.15, 0.67)", "band_gap_with_spin_orbit_eV": 4.04, "least_direct_gap_with_spin_orbit_eV": 4.16}, "structure": {"cell": {"a": 4.898, "c": 23.916}, "sites": [["Ba", "3a", 0, 0, 0], ["P", "6c", 0, 0, 0.2465], ["Te", "3b", 0, 0, 0.5], ["O", "6c", 0, 0, 0.3098], ["O", "18f", 0.0156, 0.3064, 0.2251]], "relaxed_in": "r²SCAN", "starting_structure": "a calculated one from the Alexandria database"}, "ground_state": {"method": "r²SCAN", "program": "dft", "energy_above_hull_meV_per_atom": 79, "band_gap_eV": 3.55, "band_gap_with_spin_orbit_eV": 3.22, "magnetic_order": "none"}, "run_times": {"this_property": ["HSE06 single point with band energies, 2 runs (12 atoms): 11 s (25 k-points, bands at 3 k-points) and 18 s (32 k-points, bands at 2 k-points) on 16 vCPUs (AMD EPYC).", "HSE06+SOC single point with band energies (12 atoms, 25 k-points, bands at 3 k-points): 1.7 min on 16 vCPUs (AMD EPYC).", "Together these used 34 vCPU-minutes."]}}